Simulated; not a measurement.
{"formula": "MgAlCrS4", "space_group": "Imma", "property": "band gap and magnetic moments under pressure", "method": {"name": "r²SCAN, from cells of slightly less and more volume with the shape and atoms relaxed, at 0 K", "program": "dft", "known_error": "In our tests of r²SCAN on nine mostly stiff crystals without moments, the gap's dE/d ln V was on average 1.0 eV from the measured one and its dE/dP 7 meV per GPa, though a soft crystal's error per GPa can be many times that, and those tests say nothing of a magnet's slopes."}, "notes": ["The remaining notes are on the crystal's structure and ground state.", "r²SCAN can choose the wrong magnetic order, or give one to a crystal that really has none."], "caution": "Some of these results are doubtful; see the notes after them.", "structure": {"cell": {"a": 7.103, "b": 7.195, "c": 10.174}, "sites": [["Mg", "4c", 0.25, 0.25, 0.25], ["Al", "4e", 0, 0.25, 0.6363], ["Cr", "4a", 0, 0, 0], ["S", "8h", 0, 0.0055, 0.2375], ["S", "8i", 0.2357, 0.25, 0.9989]], "relaxed_in": "r²SCAN", "starting_structure": "a calculated one from the Alexandria database"}, "values": {"gap_slope_with_pressure_meV_per_GPa": null, "gap_slope_with_log_volume_eV": null, "least_direct_gap_slope_with_log_volume_eV": null, "log_moment_slope_with_log_volume": 0.36, "hydrostatic_bulk_modulus_GPa": 90.9}, "ground_state": {"method": "r²SCAN", "program": "dft", "energy_above_hull_meV_per_atom": 35, "band_gap_eV": 1.44, "magnetic_order": "antiferromagnetic"}, "notes_on_the_results": {"notes": ["With 2% less and more volume (steps of 0.02 in ln V), and the shape and atoms relaxed, in the same magnetic order, the pressure changes by +1.90 and −1.74 GPa, which is a bulk modulus of 90.9 GPa. Each 1% of volume changes a by 0.36%, b by 0.32% and c by 0.32%.", "The r²SCAN gap changes by +15 meV when squeezed and by −23 meV when stretched. Those make no single slope. The squeezed side alone gives a dE/d ln V of −0.75 eV and the stretched side −1.17, and neither counts as a result.", "The least direct gap changes by −9 meV when squeezed and by −5 meV when stretched. Those make no single slope. The squeezed side alone gives a dE/d ln V of 0.43 eV and the stretched side −0.25, and neither counts as a result.", "The integral of the spin density's size, which is 0.50 μB per atom, changes by −0.70% when squeezed and by +0.73% when stretched, so d ln m/d ln V is 0.36.", "The remaining notes are on the crystal's structure and ground state.", "Another structure of this formula, one from the Materials Project in space group Imma too but with its atoms arranged differently, lies 29 meV per atom below the crystal.", "Without a U, the gap in r²SCAN of a compound with moments on an open d shell can be several times too narrow."]}, "run_times": {"this_property": ["r²SCAN relaxation in a fixed cell, 6 runs (28 atoms, 72 k-points, spin-polarised): from 15 s (1 step) to 32 s (4 steps) on 16 vCPUs (AMD EPYC), summing to 2.3 min.", "r²SCAN single point with band energies, 3 runs (28 atoms, 72 k-points, bands at 34 k-points, spin-polarised): 21 to 22 s each on 16 vCPUs (AMD EPYC), summing to 65 s.", "Together these used 54 vCPU-minutes."]}}